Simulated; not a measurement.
{"film": "amorphous InGaZnO₄ of low density (5.53 g/cm³)", "defect": "an added H₂ molecule", "series": "H₂ molecules in amorphous InGaZnO₄ of low density (5.53 g/cm³), from site to site", "method": "Plane-wave PAW DFT in our DFT code, at the one k-point (¼, ¼, ¼) and at the film's own fixed lattice. r²SCAN found the structures, with the middle of a smooth cutoff at 330 eV in the searches and then at 540 eV. HSE06, DD-PBE0 and HISS are single points at those structures, at 510 eV. DD-PBE0 has 1/ε∞ = 0.292 of exact exchange, by the film's calculated ε∞, and HISS is a double range-separated hybrid. An even number of electrons was relaxed without spin, and then tested for a lower magnetic state in r²SCAN, but in the hybrids only at saddles with a narrow gap. \"HSE06, relaxed\" is no single point, but has each structure converged again in HSE06. At each charge DFT relaxed starting structures about the site, and for a full shell that stayed there a learned potential proposed more. The lowest form at the site was taken, which needn't be the lowest in the cell. Where hops were searched, it then settled, step by step, into any lower minimum that it reaches with its electrons kept, either over less than 0.2 eV or, if that minimum is no hop away, by a way no higher than its lowest hop. Values are for the settled form unless they say otherwise. Only intact H₂ was searched, and a split pair may lie lower. Its turning is treated as a harmonic vibration, which is crude in a wide void. A formation energy has the Fermi level at the conduction edge, counts O from ½O₂ and H from ½H₂ at rest, and has Kumagai and Oba's correction for a charge's images. A level (q/q′) is the Fermi level at which those charges tie. Levels are counted from the same method's conduction edge in the perfect cell, with its atoms at rest, so a negative one is in the gap and a positive one in the band. That edge is at Γ, from a 2×2×2 mesh. Electrons that spread over more than a quarter of the atoms are the band's, and give no value. Atoms' shares and charges, lengths and harmonic wavenumbers are r²SCAN's. A free energy adds the ideal gas and three modes for each atom that comes or goes, and no other change in the film's vibrations or edges. To see whether the glass itself had relaxed, each full shell's form was undone, with any missing O put back in the best of up to 25 holes. A form one hop away wasn't, and may include such a gain. It's the end of one of the lowest few hops, and others may end lower. In, Ga and Zn count as bonded to O within 2.65, 2.35 and 2.5 Å, and to H within 2.45, 2.2 and 2.25. A bond to O is broken or made if it passes that by 0.15 Å on both sides. Coordinates are in Å from the O, the vacant site, the H or the middle of two H.", "film's_making": "The film is modelled by 8 cubic, periodic and stoichiometric cells of 168 atoms, with no surface and no hydrogen of their own. A learned potential cooled each from a melt, at 10 K/ps from 1,900 to 700 K, in a swollen box that it then released, which left it less dense, with wider voids. r²SCAN relaxed the cells to zero pressure, though a cube keeps a shear stress of about 1 GPa, and aged them: it put a vacancy (neutral, and +2) or a proton at each O, or a hydride beside each metal atom, relaxed, undid that and relaxed again, and kept any form that was over 0.04 eV lower with no O–O or metal–metal bond. A wider search can still find lower ones. A sputtered or ALD film isn't made so, and its structure may differ.", "known_errors": "At 34 sites r²SCAN's search was repeated with twice the effort and another seed. Of their 60 forms, 49 kept their energy within 0.05 eV. Seven came out lower, by up to 0.4 eV (about 30% of r²SCAN's gap), and four higher, by up to 0.75. Forms in five compositions were relaxed again in cells eight times as large, in r²SCAN at the lower cutoff and with no new search. Some bare vacancies then gave their electrons to the band, and fell by 0.4 to 1.5 eV (30% of r²SCAN's gap or more), so the small cell can hold forms that a film wouldn't. They were all three neutral ones whose filled level lay within 0.3 eV of the conduction edge, three of 13 from there to 0.7, and seven of nine at +1 within 0.6, but none of 13 deeper forms. With electrons kept at the defect, 39 levels moved by 0.05 eV (root mean square; 4% of that gap), and 81 formation energies by 0.06, but 20 others, in which more than five atoms move over 0.5 Å, by 0.18 (15%). At the same structures, 16 r²SCAN levels differed in VASP by 0.04 eV, and 40 formation energies by 0.07 (root mean squares; 3 and 5% of the gap). From each method's conduction edge, 29 levels lay on average 0.57 eV higher in r²SCAN than in the RPA with G₀W₀'s edge, and 0.40 higher in HSE06 (19 and 14% of G₀W₀'s gap). DD-PBE0's and HISS's differed from the RPA's by 2 and 5% of it (root mean squares), though their gaps are 17% wider.", "lab_check": "We found no measured energy of H₂ in such a film, so that is unchecked. In crystalline ZnO, r²SCAN's harmonic H–H stretch was 1.4% under the one that measured lines imply.", "cell": {"atoms": "In24 Ga24 Zn24 O96", "side_Å": 13.14, "film's_density_g/cm³": 5.53}, "site": "cell 7, site 113, an O that was chosen beside its cell's widest void", "cell's_gap_eV": {"r²SCAN": 1.52, "HSE06": 2.67, "DD-PBE0": 3.78, "HISS": 3.57, "HSE06, relaxed": 2.71}, "charges": [{"charge": "0", "starting_structures": "33", "hydrogen_is": "H₂", "hydrogen": [{"nearest_O_Å": 2.424, "other_H_Å": 0.752, "Bader_charge_e": -0.09}, {"nearest_O_Å": 2.236, "other_H_Å": 0.752, "Bader_charge_e": 0.08}], "from_the_chosen_site_Å": 2.48, "film's_change": {"furthest_move": "O by 0.16 Å"}, "atoms_within_3.5_Å_xyz": "H 0.01 0.37 -0.05; H -0.01 -0.37 0.05; O -1.28 -2.02 -0.79; O -1.31 2.40 -0.21; In 1.19 1.83 1.85; O 2.45 -1.56 -0.16; O 1.99 0.93 -1.92; O 1.55 -0.20 2.61; In -2.37 1.46 1.24; Ga 2.99 0.20 -0.60; O -0.69 1.45 2.68; Ga -2.72 -1.18 -1.43; O 2.95 1.46 0.77; Zn -1.83 1.99 -2.04; O -3.40 -0.10 -0.04", "H's_wavenumbers_cm⁻¹": [4228, 558, 451, 366, 274, 204], "formation_energy_eV": {"r²SCAN": 0.0, "HSE06": 0.08, "DD-PBE0": 0.07, "HISS": 0.03, "HSE06, relaxed": 0.09}, "a_lower_form_one_hop_away": {"hop": "from H₂ to one H on metal and a hydroxyl", "barrier_in_r²SCAN_eV": 0.36, "formation_energy_eV": {"r²SCAN": -0.07, "HSE06": -0.07, "DD-PBE0": -0.11, "HISS": -0.2, "HSE06, relaxed": -0.06}}, "to_add_for_a_free_energy_eV": {"for its H, against 0.05 bar of H₂": {"100 °C": 0.56, "250 °C": 0.76, "400 °C": 0.96}}}], "note_on_the_runs": "A run of rough relaxations has up to four, with the time of all and the steps of the longest.", "run_times": ["rough r²SCAN relaxations of a search, in our DFT code, 11 runs (168 to 170 atoms): 50 to 448 s each on 8 vCPUs (AMD EPYC).", "relaxations with a learned potential, and not DFT (170 atoms): 6 s on one shared H100.", "r²SCAN relaxation and single point, in our DFT code, 2 runs (168 to 170 atoms): 217 to 233 s each on 8 vCPUs (AMD EPYC).", "single points in HSE06, DD-PBE0, HISS, with the search for lower states, in our DFT code, 2 runs (168 to 170 atoms): 45 to 46 s each on one H200.", "HSE06 relaxation and single point, in our DFT code, 2 runs (168 to 170 atoms): 25 to 27 s each on one H200.", "r²SCAN force constants by finite differences, in our DFT code (170 atoms): 355 s on 8 vCPUs (AMD EPYC).", "the molecule H₂ in each method, in our DFT code (2 atoms): 53 s on one H200.", "single points in r²SCAN, HSE06, DD-PBE0, HISS, with the search for lower states, in our DFT code (168 atoms): 142 s on one H200.", "single points in HSE06, with the search for lower states, in our DFT code (168 atoms): 36 s on one H200."]}